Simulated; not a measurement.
{"formula": "C40H32N2O4", "space_group": "P-1", "property": "spin–orbit splittings at the band edges", "method": {"name": "r²SCAN with spin–orbit coupling", "program": "dft", "known_error": "In our tests on 11 semiconductors with no atom heavier than tellurium, r²SCAN's split-off energies were typically 5% under the measured ones (in Carrier and Wei, arXiv:cond-mat/0403409), while its gaps are usually too narrow, and its spin splittings have had only one test against measurement (Sakano et al., arXiv:1205.3005)."}, "notes": ["The bands, and so the gap, were made self-consistent with spin–orbit coupling, with no atom moved.", "The crystal has an inversion, which with time reversal keeps every level twofold, so no band's spins are split.", "Coordinates of k are in the reciprocal axes of the conventional cell.", "The remaining notes are on the crystal's structure and ground state.", "In a crystal of molecules, the gap in r²SCAN+rVV10 was typically 35 to 45% narrower than by G₀W₀ in our tests."], "structure": {"cell": {"a": 7.435, "b": 7.573, "c": 13.365, "alpha": 89.36, "beta": 77.21, "gamma": 87.23}, "sites": [["C", "2i", -0.0001, 0.3678, 0.3766], ["C", "2i", 0.0377, 0.7336, 0.0506], ["C", "2i", 0.0932, 0.5707, 0.891], ["C", "2i", 0.0549, 0.199, 0.3374], ["C", "2i", 0.0815, 0.5537, 0.0948], ["C", "2i", 0.1266, 0.4991, 0.3661], ["C", "2i", 0.2547, 0.4755, 0.9239], ["C", "2i", 0.2377, 0.1628, 0.2877], ["C", "2i", 0.2496, 0.4702, 0.0239], ["C", "2i", 0.2778, 0.2209, 0.6551], ["C", "2i", 0.3093, 0.463, 0.3152], ["C", "2i", 0.305, 0.9753, 0.2507], ["C", "2i", 0.3577, 0.2563, 0.5532], ["C", "2i", 0.3643, 0.2956, 0.2761], ["C", "2i", 0.3506, 0.8669, 0.4218], ["C", "2i", 0.3833, 0.1419, 0.719], ["C", "2i", 0.3994, 0.9837, 0.1425], ["C", "2i", 0.4301, 0.8994, 0.3189], ["C", "2i", 0.4637, 0.9943, 0.0509], ["C", "2i", 0.4563, 0.789, 0.4852], ["H", "2i", 0.0425, 0.9053, 0.6539], ["H", "2i", 0.1282, 0.6066, 0.8101], ["H", "2i", 0.0847, 0.63, 0.3966], ["H", "2i", -0.0198, 0.149, 0.0831], ["H", "2i", 0.1422, 0.6036, 0.5838], ["H", "2i", 0.0948, 0.8765, 0.2045], ["H", "2i", 0.1068, 0.5763, 0.1707], ["H", "2i", 0.1327, 0.2533, 0.6852], ["H", "2i", 0.2057, 0.9027, 0.4517], ["H", "2i", 0.2756, 0.316, 0.503], ["H", "2i", 0.3654, 0.4136, 0.8666], ["H", "2i", 0.3196, 0.115, 0.7984], ["H", "2i", 0.3569, 0.4046, 0.0559], ["H", "2i", 0.4078, 0.5659, 0.3069], ["H", "2i", 0.3955, 0.7664, 0.5656], ["H", "2i", 0.5067, 0.266, 0.2367], ["O", "2i", -0.003, 0.8689, 0.1042], ["O", "2i", 0.1564, 0.8611, 0.2626], ["N", "2i", 0.05, 0.7344, 0.9494]], "relaxed_in": "r²SCAN+rVV10", "starting_structure": "a measured one from the Crystallography Open Database"}, "values": {"r²SCAN_gap_without_the_coupling_eV": 3.99, "r²SCAN_gap_with_the_coupling_eV": 3.99, "valence_top_at": "near k = (0.04, 0.04, −0.46)", "conduction_bottom_at": "near k = (0.42, 0.08, 0.25)", "valence_spin_splitting_meV": 0, "valence_spin_splitting_coefficient_α_eV_Å": 0, "conduction_spin_splitting_meV": 0, "conduction_spin_splitting_coefficient_α_eV_Å": 0}, "ground_state": {"method": "r²SCAN+rVV10", "program": "dft", "energy_above_hull_meV_per_atom": 249, "magnetic_order": "none"}, "notes_on_the_results": {"notes": ["Without the coupling, neither edge is a threefold level that lies clear of the other bands, so no split-off energy is given.", "The remaining notes are on the crystal's structure and ground state.", "Its volume ends 7% smaller than in the measured structure from which it began. The calculation leaves out thermal and zero-point expansion."]}, "run_times": {"this_property": ["r²SCAN single point, 2 runs (78 atoms): 7 s (12 k-points) and 19 s (60 k-points) on 16 vCPUs (AMD EPYC).", "r²SCAN single point with band energies, 3 runs (78 atoms, 12 k-points): from 18 s (bands at 55 k-points) to 47 s (bands at 61 k-points) on 16 vCPUs, summing to 93 s.", "r²SCAN+SOC single point with band energies (78 atoms, 12 k-points, with a search for the band edges over many further k-points): 23 s on 16 vCPUs (AMD EPYC).", "Together these used 38 vCPU-minutes."]}}